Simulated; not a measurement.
{"material": "amorphous SiO₂/largely crystalline HfO₂ with an oxide layer of 50% La and 50% Lu, at 10.9×10¹⁴ cations/cm²", "family": "thinner and thicker dipole layers between amorphous silica and largely crystalline hafnia", "design": {"dopant": "La", "codopant": "Lu", "share": 50, "cations": 12}, "added_cations_1e14_per_cm2": {"La": 5.44, "Lu": 5.44}, "method": "Learned potentials made this structure. NEP89 quenched the two films, and PET-MAD relaxed them, and then, with every mass set to 25 u, melted the middle of the stack at 5000 K, held it at 3200 K for 4.5 ps, cooled it to 1400 K in 9 ps and then to 100 K, and relaxed it. r²SCAN at 500 eV (PAW, Γ point, dipole correction) then relaxed it for up to 12 steps, towards 0.12 eV/Å. Atoms tagged 0 stayed where the potentials put them, and those tagged 2 moved as one body. The undoped stacks' and crystalline oxides' values were calculated beforehand in the DFT code, with the same PAW files. A threshold shift is the vacuum step of a blank, which is the same stack with a layer of HfO₂, less this stack's. The blank's layer has as many cations as this one. What HSE06 adds to the blank is taken from a blank with eight. No cell was tested for whether bonds still join the silica to the hafnia.", "check_against_measurements": "At this dose the method failed its check. With La, Al and Y, mean shifts from the blank were 0.37 V off, where predicting no shift gives 0.29, though the three came out in the measured order. From the stack with no layer, which wasn't the check's zero, they were 0.20 V off. The measured values were interpolated or scaled from other doses, and the other elements and quantities are unchecked at this one. Measured with La alone, in other stacks: −55 mV for each 10¹⁴/cm² (Suarez-Segovia et al., IEEE Electron Device Letters), and −0.35 V from a cap of unknown dose (Sato et al., VLSI Symposium 2008). No measured shift was compared for Lu.", "limits": "There is no silicon channel, gate metal or fixed charge, and the layer was put at the interface by hand. The potentials have no explicit long-range electrostatics. PET-MAD's energies favour large dipoles more than r²SCAN's do, so it probably exaggerates differences between layers. The slab's free faces can set its gap. The melt's height is fixed by an assumed volume for each oxide, which the added thickness mostly repeats.", "note": "This is one small glass. Its step scatters from glass to glass by 0.6 to 1.2 V, depending on the layer, so only the mean of many is a prediction. A state's shares are as the DFT code divides it among the atoms, and another division would give other shares.", "zero_of_the_shifts": "The blank only adds HfO₂ to HfO₂, which should shift nothing, yet its vacuum step lies 0.41 ± 0.05 V from that of the stack with no layer, for an unknown cause. So the zero of these shifts is unsure by about that much, and those from the blank were mostly more negative than the measured ones.", "threshold_shift_of_all_cells_V": {"mean": -0.626, "standard_error": 0.07, "cells": 127, "mean_from_the_stack_with_no_layer": -0.213}, "r2SCAN": {"vacuum_step_hafnia_less_silica_eV": -0.997, "slab_gap_eV": 4.201, "highest_filled_state_shares": {"O": 0.89, "Si": 0.0, "Hf": 0.02, "La": 0.01, "Lu": 0.07}, "lowest_empty_state_shares": {"O": 0.45, "Si": 0.02, "Hf": 0.06, "La": 0.42, "Lu": 0.05}, "threshold_shift_V": -0.842, "largest_force_left_eV_per_angstrom": 0.442, "dopants": {"La": {"effective_coordination_number": 5.43, "oxygen_bond_angstrom": 2.445, "share_of_its_oxygens_on_Si": 0.48, "share_of_its_oxygens_on_Hf": 0.48}, "Lu": {"effective_coordination_number": 5.97, "oxygen_bond_angstrom": 2.231, "share_of_its_oxygens_on_Si": 0.31, "share_of_its_oxygens_on_Hf": 0.72}}, "Si_O_Si_bridges": 41, "oxygens_on_one_Si": 15, "O_O_bonds": 0}, "structure_from_the_learned_potentials": {"cell_angstrom": [10.5, 10.5, 31.0], "elements": "O O O O O Si Si O O O O O O O Si O O Si O O O Si Si Si Si O O Si O O O Si O Si O O O O O O O Si O O O Si O Si O O Si Si O O Si O Si O O Si Si O O O Si O Si O O Si O Si O O O O Hf Hf O Hf Hf O O O O O O O O Hf O O Hf Hf O Hf O Hf Hf O O O Hf O Hf Hf O Hf O Hf O O O O Hf O Hf Hf O Hf O Hf O Hf O O O O O O O O O O O O O O O Hf Hf Hf O O O La La O Lu O O O O Lu O La O O O O O La Lu O Lu O Lu O O O O Lu La La", "tags": "000100001100000111100001011101001111100100100110101111101101001110011110211212212211111222212122211111211222112122121222111211122212112221212112111111111111111111111111111111", "positions_angstrom": [[8.595, 2.858, 5.452], [7.49, 2.323, 7.762], [4.572, 2.184, 8.046], [4.592, 6.585, 12.186], [8.938, 7.068, 8.703], [7.246, 3.088, 6.353], [4.482, 1.883, 6.457], [7.182, 4.684, 6.635], [6.933, 4.486, 12.808], [1.735, 2.773, 11.886], [0.291, 10.341, 8.116], [3.583, 8.041, 6.0], [9.866, 8.601, 6.41], [5.073, 6.066, 6.564], [10.054, 2.414, 6.054], [9.415, 4.169, 12.551], [1.57, 5.305, 12.28], [4.944, 1.347, 9.333], [5.771, 2.121, 10.45], [5.875, 2.416, 5.773], [7.478, 7.368, 6.602], [3.532, 6.531, 6.604], [8.811, 2.454, 8.684], [3.358, 8.55, 14.787], [6.568, 6.095, 7.138], [8.531, 3.516, 9.906], [4.438, 8.701, 10.617], [3.867, 4.475, 18.384], [2.935, 6.519, 8.124], [3.157, 4.594, 10.274], [10.207, 0.818, 5.716], [3.209, 9.513, 6.587], [3.684, 3.937, 12.97], [10.311, 9.092, 11.905], [2.31, 7.625, 11.233], [3.599, 0.655, 10.104], [8.995, 1.119, 9.589], [2.65, 5.409, 5.79], [6.499, 6.269, 8.759], [5.48, 10.371, 8.859], [4.184, 0.282, 6.212], [2.167, 3.931, 6.331], [1.006, 5.916, 9.8], [8.343, 9.506, 8.229], [10.048, 2.59, 7.664], [7.729, 6.702, 9.787], [5.458, 1.472, 13.067], [9.527, 10.202, 9.126], [8.067, 5.632, 10.951], [0.786, 3.398, 5.628], [2.654, 4.114, 11.767], [3.784, 7.875, 11.859], [10.085, 9.334, 10.336], [6.768, 10.374, 11.469], [1.138, 6.538, 11.299], [2.064, 4.099, 7.966], [4.101, 9.687, 9.426], [6.617, 6.153, 15.114], [1.741, 9.798, 5.992], [8.123, 3.987, 11.515], [8.673, 8.107, 7.434], [3.147, 9.31, 8.19], [10.436, 7.395, 11.988], [6.682, 8.33, 13.331], [7.34, 8.975, 12.016], [3.262, 2.797, 5.926], [2.335, 5.307, 9.036], [7.388, 8.012, 10.705], [7.746, 2.306, 12.082], [6.425, 1.408, 11.769], [8.861, 9.23, 12.624], [0.245, 10.005, 6.526], [3.992, 2.735, 25.482], [5.226, 2.775, 21.862], [5.05, 6.161, 21.761], [1.55, 2.734, 25.542], [6.592, 2.801, 20.114], [2.699, 4.483, 25.116], [9.199, 7.983, 23.528], [9.285, 1.011, 21.285], [0.111, 6.233, 24.018], [9.24, 9.738, 25.478], [0.129, 0.738, 19.776], [7.68, 7.705, 20.157], [7.257, 9.443, 18.023], [7.482, 4.683, 20.378], [4.827, 5.454, 17.551], [9.239, 2.738, 25.48], [6.798, 2.736, 25.535], [2.698, 0.983, 25.116], [6.479, 0.986, 23.717], [2.8, 2.714, 20.996], [7.945, 4.485, 25.109], [6.626, 4.842, 16.686], [1.55, 9.732, 25.541], [0.113, 2.735, 24.012], [9.202, 0.992, 23.524], [1.032, 0.191, 16.258], [4.041, 1.013, 21.389], [7.908, 9.97, 21.241], [2.278, 7.876, 19.524], [10.37, 9.764, 21.961], [2.698, 7.982, 25.118], [10.475, 5.687, 14.698], [8.073, 1.866, 17.196], [5.361, 6.236, 24.008], [6.475, 4.486, 23.718], [7.946, 7.984, 25.11], [10.018, 6.284, 21.716], [0.97, 6.301, 19.787], [3.951, 0.986, 23.53], [2.354, 6.01, 21.404], [6.799, 6.236, 25.533], [3.992, 9.738, 25.487], [9.112, 8.225, 21.48], [3.95, 7.989, 23.531], [1.289, 9.626, 19.278], [7.948, 0.986, 25.107], [1.227, 0.984, 23.726], [0.114, 9.733, 24.011], [0.276, 9.201, 17.434], [9.184, 4.309, 21.402], [2.697, 10.215, 20.68], [5.361, 2.735, 24.009], [10.424, 4.456, 19.834], [7.957, 2.562, 21.587], [8.124, 1.579, 19.252], [1.225, 4.486, 23.73], [1.552, 6.233, 25.548], [3.994, 6.236, 25.484], [5.113, 9.768, 21.859], [6.8, 9.736, 25.536], [2.453, 5.023, 18.944], [2.247, 1.349, 14.974], [9.196, 4.491, 23.525], [3.948, 4.489, 23.528], [9.24, 6.235, 25.489], [10.282, 8.19, 19.848], [1.227, 7.98, 23.729], [6.429, 9.616, 19.884], [5.36, 9.736, 24.012], [3.686, 4.551, 21.498], [4.822, 4.295, 19.754], [6.477, 7.986, 23.719], [5.419, 0.984, 19.829], [1.317, 2.68, 19.277], [8.43, 6.352, 13.593], [8.914, 7.893, 15.816], [3.657, 8.036, 21.256], [2.167, 0.504, 17.819], [3.607, 6.976, 14.948], [7.391, 6.269, 17.846], [6.814, 1.022, 15.898], [8.861, 7.838, 18.146], [5.106, 8.156, 19.681], [6.682, 8.757, 15.742], [3.456, 3.038, 17.781], [1.807, 8.928, 15.235], [0.918, 10.032, 12.533], [3.564, 8.921, 13.137], [4.376, 9.568, 15.561], [4.336, 1.557, 16.307], [0.46, 7.295, 16.022], [6.601, 3.165, 17.979], [6.885, 2.762, 14.208], [0.142, 6.483, 17.9], [6.155, 6.252, 19.694], [10.454, 2.701, 21.86], [8.122, 3.524, 15.868], [5.349, 3.647, 15.334], [9.984, 1.437, 16.507], [4.856, 5.477, 13.92], [0.494, 3.72, 13.982], [2.818, 0.858, 12.671]]}, "structure_after_r2SCAN": {"cell_angstrom": [10.5, 10.5, 31.0], "elements": "O O O O O Si Si O O O O O O O Si O O Si O O O Si Si Si Si O O Si O O O Si O Si O O O O O O O Si O O O Si O Si O O Si Si O O Si O Si O O Si Si O O O Si O Si O O Si O Si O O O O Hf Hf O Hf Hf O O O O O O O O Hf O O Hf Hf O Hf O Hf Hf O O O Hf O Hf Hf O Hf O Hf O O O O Hf O Hf Hf O Hf O Hf O Hf O O O O O O O O O O O O O O O Hf Hf Hf O O O La La O Lu O O O O Lu O La O O O O O La Lu O Lu O Lu O O O O Lu La La", "tags": "000100001100000111100001011101001111100100100110101111101101001110011110211212212211111222212122211111211222112122121222111211122212112221212112111111111111111111111111111111", "positions_angstrom": [[8.595, 2.858, 5.452], [7.49, 2.323, 7.762], [4.572, 2.184, 8.046], [4.647, 6.47, 11.924], [8.938, 7.068, 8.703], [7.246, 3.088, 6.353], [4.482, 1.883, 6.457], [7.182, 4.684, 6.635], [6.844, 4.279, 12.426], [1.69, 2.869, 11.89], [0.291, 10.341, 8.116], [3.583, 8.041, 6.0], [9.866, 8.601, 6.41], [5.073, 6.066, 6.564], [10.054, 2.414, 6.054], [9.37, 4.039, 12.592], [1.695, 5.492, 12.233], [5.086, 1.294, 9.243], [5.918, 2.056, 10.348], [5.875, 2.416, 5.773], [7.478, 7.368, 6.602], [3.532, 6.531, 6.604], [8.811, 2.454, 8.684], [3.846, 8.591, 14.453], [6.568, 6.095, 7.138], [8.558, 3.542, 9.849], [4.72, 8.497, 10.295], [4.39, 4.469, 18.032], [2.935, 6.519, 8.124], [3.139, 4.577, 10.255], [10.207, 0.818, 5.716], [3.209, 9.513, 6.587], [3.741, 3.917, 12.901], [10.394, 9.24, 11.915], [2.455, 7.767, 11.036], [3.802, 0.539, 10.068], [8.976, 1.116, 9.574], [2.65, 5.409, 5.79], [6.499, 6.269, 8.759], [5.592, 10.355, 8.651], [4.184, 0.282, 6.212], [2.167, 3.931, 6.331], [1.023, 5.988, 9.771], [8.343, 9.506, 8.229], [10.048, 2.59, 7.664], [7.763, 6.677, 9.783], [5.539, 1.516, 12.981], [9.527, 10.202, 9.126], [8.243, 5.636, 10.918], [0.786, 3.398, 5.628], [2.634, 4.2, 11.788], [3.986, 7.835, 11.583], [10.171, 9.396, 10.332], [6.699, 10.262, 11.454], [1.287, 6.684, 11.219], [2.064, 4.099, 7.966], [4.272, 9.617, 9.288], [7.08, 5.932, 14.779], [1.741, 9.798, 5.992], [8.172, 3.956, 11.43], [8.673, 8.107, 7.434], [3.147, 9.31, 8.19], [10.641, 7.561, 12.0], [6.847, 8.164, 13.287], [7.419, 8.93, 12.006], [3.262, 2.797, 5.926], [2.335, 5.307, 9.036], [7.489, 7.996, 10.686], [7.915, 2.109, 11.941], [6.51, 1.337, 11.696], [8.916, 9.341, 12.57], [0.245, 10.005, 6.526], [4.525, 2.77, 24.974], [5.78, 2.745, 21.398], [5.543, 6.228, 21.212], [2.084, 2.77, 25.035], [7.075, 2.821, 19.736], [3.233, 4.519, 24.609], [9.733, 8.019, 23.02], [9.75, 1.033, 20.816], [0.645, 6.268, 23.51], [9.774, 9.774, 24.971], [0.572, 0.771, 19.277], [8.181, 7.777, 19.65], [7.876, 9.684, 17.53], [8.027, 4.718, 19.835], [5.352, 5.463, 17.213], [9.773, 2.773, 24.973], [7.332, 2.771, 25.028], [3.232, 1.019, 24.608], [7.013, 1.022, 23.21], [3.324, 2.775, 20.627], [8.479, 4.521, 24.602], [7.159, 4.681, 16.374], [2.084, 9.767, 25.033], [0.646, 2.771, 23.504], [9.736, 1.027, 23.017], [1.402, 0.084, 15.815], [4.531, 1.064, 20.913], [8.383, 9.968, 20.892], [2.774, 7.916, 19.057], [10.888, 9.795, 21.447], [3.232, 8.018, 24.61], [10.83, 5.412, 14.632], [8.416, 1.476, 16.898], [5.894, 6.271, 23.5], [7.009, 4.522, 23.211], [8.48, 8.02, 24.602], [10.529, 6.316, 21.218], [1.454, 6.364, 19.436], [4.485, 1.022, 23.023], [2.822, 6.184, 21.096], [7.333, 6.272, 25.026], [4.526, 9.774, 24.98], [9.598, 8.274, 21.006], [4.484, 8.025, 23.024], [1.76, 9.654, 18.837], [8.482, 1.022, 24.6], [1.761, 1.02, 23.219], [0.648, 9.769, 23.504], [0.67, 9.152, 17.026], [9.702, 4.34, 20.906], [3.175, 10.282, 20.202], [5.895, 2.771, 23.502], [10.97, 4.482, 19.367], [8.484, 2.642, 21.165], [8.493, 1.365, 18.992], [1.759, 4.522, 23.223], [2.086, 6.268, 25.041], [4.528, 6.271, 24.977], [5.638, 9.808, 21.344], [7.333, 9.772, 25.028], [3.112, 5.069, 18.843], [2.503, 1.408, 14.663], [9.73, 4.527, 23.018], [4.482, 4.525, 23.02], [9.774, 6.27, 24.982], [10.781, 8.218, 19.404], [1.761, 8.015, 23.222], [6.972, 9.75, 19.435], [5.894, 9.772, 23.505], [4.114, 4.687, 20.991], [5.389, 4.231, 19.346], [7.01, 8.022, 23.212], [5.843, 1.026, 19.328], [1.83, 2.678, 18.931], [8.905, 6.342, 13.442], [9.388, 7.734, 15.4], [4.193, 8.125, 20.729], [2.562, 0.47, 17.353], [4.442, 7.116, 14.742], [7.777, 6.398, 17.323], [7.079, 1.024, 15.523], [9.366, 7.904, 17.683], [5.659, 8.279, 19.095], [6.686, 8.192, 15.653], [3.82, 3.126, 17.37], [2.273, 8.808, 14.891], [0.973, 10.187, 12.582], [3.904, 8.956, 12.811], [4.763, 9.674, 15.247], [4.711, 1.548, 15.886], [0.926, 7.16, 15.641], [7.131, 3.0, 17.612], [7.298, 2.643, 13.99], [0.66, 6.464, 17.547], [6.656, 6.31, 19.228], [10.978, 2.715, 21.334], [8.626, 3.354, 15.549], [5.797, 3.631, 15.115], [10.302, 1.296, 16.012], [5.267, 5.312, 13.552], [0.419, 3.317, 14.133], [2.977, 1.007, 12.429]]}, "run_times": ["melt and quench of 2 cells with the learned potential PET-MAD, 64 runs (174 atoms): 2,757 to 5,370 s each on 4 vCPUs (AMD EPYC, Intel Xeon).", "r²SCAN relaxation, 128 runs (174 atoms): 119 to 1,285 s each on 16 vCPUs (AMD EPYC, Intel Xeon).", "HSE06 single point, 3 runs (174 atoms): 583 to 1,109 s each on 16 vCPUs (AMD EPYC, Intel Xeon)."]}